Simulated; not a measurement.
{"material": "amorphous Zn₃₂Al₃₁In₂₈Sn₉ oxide", "nominal_atomic_percent": {"Al": 13.0, "In": 11.74, "O": 58.07, "Sn": 3.77, "Zn": 13.42}, "how_its_cells_were_made": "The learned potential PET-MAD-S 1.6 cooled 6 melts of about 99 atoms (starting temperature 3100 to 3700 K) at 69 to 81 K/ps, with its pressure corrected to DFT's, to 45% of their starting temperature, and then to 300 K in a few ps. VASP, in r²SCAN+rVV10 without spin, then relaxed each glass's atoms and volume at 0 K. Springs kept the hot anions from pairing. So fast a quench leaves more disorder than a real glass has, and the composition may really crystallise or unmix.", "cell": "Number 6 of 6. One cell's values scatter about the glass's.", "atoms_in_the_cell": {"Al": 13, "In": 11, "O": 57, "Sn": 4, "Zn": 13}, "structure": {"method": "A learned potential's quench, last relaxed in r²SCAN+rVV10 by our DFT code.", "cubic_cell_side_angstrom": 10.588, "positions_angstrom": {"Al": [[1.19, 10.32, 10.4], [5.07, 5.54, 6.69], [0.24, 10.24, 2.9], [0.28, 4.11, 7.15], [2.52, 3.27, 3.32], [7.46, 5.25, 4.53], [0.97, 7.41, 2.97], [0.59, 0.9, 7.43], [0.58, 8.54, 8.1], [3.45, 6.17, 1.59], [10.2, 5.67, 4.71], [7.66, 2.44, 1.0], [4.3, 1.59, 0.68]], "In": [[8.29, 6.72, 7.09], [8.17, 4.55, 9.37], [5.16, 3.91, 2.43], [1.07, 5.64, 9.91], [5.85, 2.56, 5.65], [9.85, 2.45, 4.63], [4.85, 4.76, 9.68], [3.74, 0.55, 3.54], [3.73, 0.05, 8.7], [8.89, 7.99, 10.41], [9.18, 4.95, 1.94]], "O": [[7.78, 9.68, 9.75], [2.65, 0.93, 10.57], [7.58, 6.1, 2.95], [1.72, 7.58, 4.59], [5.14, 5.45, 1.04], [4.41, 9.01, 7.7], [2.48, 1.55, 7.83], [7.54, 0.62, 1.74], [9.42, 4.85, 7.78], [7.66, 4.3, 0.71], [9.74, 8.15, 7.24], [1.55, 4.16, 8.36], [9.03, 4.36, 4.61], [0.4, 2.47, 6.48], [1.59, 7.07, 8.14], [9.87, 6.13, 0.2], [8.92, 6.82, 5.05], [3.84, 3.02, 10.07], [5.59, 0.97, 7.13], [4.02, 9.4, 4.94], [1.79, 10.36, 3.72], [6.39, 3.83, 8.61], [7.49, 9.4, 4.67], [6.2, 4.02, 4.14], [10.26, 8.58, 2.81], [3.31, 2.43, 4.7], [4.59, 10.44, 1.67], [2.12, 7.44, 1.68], [0.04, 9.04, 9.73], [7.59, 8.38, 1.55], [0.81, 3.62, 0.32], [5.31, 8.32, 10.53], [0.4, 0.32, 1.3], [4.56, 3.86, 6.72], [4.87, 6.31, 8.29], [3.93, 6.43, 5.74], [7.68, 6.71, 9.13], [8.96, 2.78, 2.22], [5.66, 0.81, 4.37], [6.73, 5.7, 6.1], [4.5, 7.44, 2.46], [3.18, 4.84, 2.79], [6.97, 8.62, 7.06], [0.46, 1.06, 9.25], [2.6, 9.18, 9.9], [5.34, 0.68, 9.96], [9.65, 0.48, 3.89], [8.11, 2.08, 9.88], [1.36, 9.85, 7.13], [9.46, 0.43, 7.27], [0.13, 5.86, 3.06], [5.87, 2.44, 1.2], [0.81, 5.14, 5.84], [7.85, 1.93, 5.2], [0.85, 2.91, 3.34], [3.5, 2.26, 2.19], [3.04, 5.96, 10.38]], "Sn": [[1.93, 2.59, 9.62], [6.4, 9.9, 0.63], [7.61, 0.58, 3.74], [5.6, 9.75, 6.14]], "Zn": [[2.97, 2.83, 6.51], [3.39, 7.55, 8.94], [6.38, 1.92, 8.82], [6.26, 6.94, 1.67], [2.11, 6.49, 6.29], [3.6, 8.79, 1.06], [6.09, 7.97, 8.74], [3.85, 7.51, 4.21], [8.42, 7.99, 3.45], [8.97, 0.52, 9.15], [8.67, 9.56, 6.4], [0.17, 2.26, 1.59], [1.99, 9.37, 5.38]]}}, "density": {"method": "The volume that VASP's r²SCAN+rVV10 gave after the learned potential's quench.", "known_error": "It was 4% from the measured density (root mean square) in 45 oxide glasses and dense films.", "g_per_cm3": 5.39}, "thermal_conductivity": {"method": "Calculated by the harmonic theory of Allen and Feldman, in r²SCAN+rVV10 without spin, by our plane-wave PAW DFT code. That relaxed the cell's atoms again at its volume, to 0.003 eV/Å, and found its force constants by perturbation theory, at 500 eV and Γ. They were interpolated to 4×4×4 wavevectors, with the long-ranged forces of the Born charges. A mode's diffusivity sums its couplings to the others by the heat flux, and we gave that sum's delta function a Gaussian's standard deviation of 1.2 meV, which is four spacings of the lower half of the modes. The modes have Bose–Einstein statistics, and the structure is frozen at every temperature. Anharmonicity, the long free paths of sound waves, any electrons' heat and a film's interfaces are left out.", "known_error": "It usually reads low, and it failed its check on films. For about 55 bulk oxide glasses at room temperature, it gave a median 0.8 of the measured value, and 0.65 to 1.1 for eight in ten. About a quarter of those were measured as diffusivities, which we multiplied by our own heat capacities. For 19 oxide and nitride films the median was 0.8 too, but that range was 0.5 to 1.6, and it predicted the changes between one laboratory's films no better than assuming none. In–Zn and In–Ga–Zn oxides read 0.45 to 0.75, and no oxide of Hf or Zr could be checked. Other temperatures are nearly unchecked, and the cold values can be much lower still, as Si₃N₄'s was at 100 K.", "at_300_k_w_per_m_k": 0.769, "along_x_y_and_z_at_300_k_w_per_m_k": [0.776, 0.792, 0.739], "by_temperature_w_per_m_k": {"100 K": 0.404, "150 K": 0.546, "200 K": 0.647, "250 K": 0.719, "300 K": 0.769, "400 K": 0.832, "500 K": 0.867, "600 K": 0.887}}, "dielectric_response": {"method": "Perturbation theory in r²SCAN+rVV10 by our DFT code, on a shifted 2×2×2 mesh, with the ions' part from the harmonic modes at Γ. One soft mode can dominate that part in a cell.", "known_error": "These weren't themselves checked against measurements. In 356 oxide cells both constants were a median 2% above those of a method in VASP, whose static constant erred by about 25% against measured oxides. That one was 1.6 to 1.8 times too high for five of nine films with much La or Zr, and only 0.4 to 0.6 of the four highest measured constants, those of Nb₂O₅, SrTa₂O₆, LaLuO₃ and a bismuth borate.", "electronic_dielectric_constant": 3.76, "static_dielectric_constant": 13.4, "mean_born_charges_e": {"Al": 2.78, "In": 3.2, "O": -2.01, "Sn": 3.8, "Zn": 2.14}}, "run_times": ["r²SCAN+rVV10 relaxation, perturbation theory with a field and Allen–Feldman sums in our DFT code (98 atoms): 540 s on 16 vCPUs (AMD EPYC)."]}